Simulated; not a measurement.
{"formula": "SrAgInF6", "space_group": "P4_2nm", "property": "Pockels effect", "method": {"name": "r²SCAN perturbation theory for χ⁽²⁾, the Raman tensors, the Born charges and the vibrations at Γ, in a clamped cell at 0 K and at low optical frequency", "program": "The DFT code, with our own scripts for combining those by Veithen, Gonze and Ghosez's formula", "known_error": "In our tests on ten bulk crystals with gaps over 1.5 eV in r²SCAN, a main entry was typically 16% from the measured one and 0.6 to 1.3 times it, but three or four times off against films of AlN and GaN, and other entries were rougher."}, "notes": ["r is in Voigt's notation, with x, y and z along a, b and c. Symmetry gives the entries that aren't listed, and all change sign in the inverted crystal.", "Each largest value is over all polarisations of the light and directions of the field. The field's sense, which isn't given, is the one that makes r positive, and its parts' signs follow that.", "A field E changes the refractive index n by −n³rE/2.", "The remaining notes are on the crystal's structure and ground state.", "r²SCAN puts Cu's and Ag's filled d levels too high, so such a compound's gap is typically 1 to 2 eV too narrow, and can close."], "values": {"largest_r_pm_per_V": 0.41, "largest_n3r_pm_per_V": 1.36, "largest_n3r_over_the_permittivity_along_the_field_pm_per_V": 0.25, "of_the_largest_r": {"light_polarised": "at θ = 90° from z, at any φ", "field": "along c", "electrons_part_pm_per_V": 0.54, "ions_part_pm_per_V": -0.13, "clamped_permittivity_along_the_field": 5.52, "vibrations_that_give_most": [{"frequency_cm-1": 297, "part_pm_per_V": 0.59, "kinetic_energy": "93% on F"}, {"frequency_cm-1": 446, "part_pm_per_V": -0.38, "kinetic_energy": "87% on F and 13% on In"}, {"frequency_cm-1": 503, "part_pm_per_V": 0.26, "kinetic_energy": "99% on F"}]}, "r_pm_per_V": {"r13": 0.41, "r33": -0.23, "r51": -0.05}, "electrons_parts_pm_per_V": {"r13": 0.54, "r33": -0.06, "r51": 0.52}, "ions_parts_pm_per_V": {"r13": -0.13, "r33": -0.16, "r51": -0.57}, "refractive_indices_for_light_polarised": {"across c": 1.491, "along c": 1.52}}, "structure": {"cell": {"a": 5.316, "c": 10.843}, "sites": [["Ag", "2a", 0, 0, 0], ["Sr", "2a", 0, 0, 0.3296], ["In", "2a", 0, 0, 0.6644], ["F", "4c", 0.1816, 0.1816, 0.518], ["F", "4c", 0.1846, 0.1846, 0.8078], ["F", "4c", 0.2235, 0.2235, 0.1696]], "relaxed_in": "r²SCAN", "starting_structure": "a calculated one from the Alexandria database"}, "ground_state": {"method": "r²SCAN", "program": "dft", "energy_above_hull_meV_per_atom": 66, "magnetic_order": "none"}, "notes_on_the_results": {"notes": ["The electrons' response keeps r²SCAN's own gap, which is about 2.6 eV on its k-mesh, though a mesh can miss the band edges. The cell is clamped, as above its acoustic resonances, so the part that a piezoelectric strain adds is left out.", "The product n³r is largest for about the same light and field as r.", "The ratio of n³r to the clamped permittivity along the field is largest for about the same light and field as r."]}, "run_times": {"this_property": ["r²SCAN DFPT Raman tensors and χ⁽²⁾ with their ground state (18 atoms, 75 k-points, further k-points of its own for the field's response): 2.0 min on 16 vCPUs (AMD EPYC).", "r²SCAN DFPT Γ-point phonons, permittivity and Born charges with their ground state (18 atoms, 75 k-points, further k-points of its own for the field's response): 71 s on 16 vCPUs (AMD EPYC).", "Together these used 52 vCPU-minutes."]}}